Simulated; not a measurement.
{"formula": "V3O4F2", "space_group": "P-1", "property": "magnetic ground state among collinear orders", "method": {"name": "r²SCAN+U (U = 1 eV on V)", "program": "dft", "known_error": "On oxides and halides with a U in our tests, it told rightly whether a magnet has a net moment or is an antiferromagnet in 158 of 184, missed measured ordered moments by 0.3 μB on average, and gave an order to 10 of 11 that really have none. Its competing phases and elements may have used any of our builds. Put on one zero, their energies agreed within 0.13 meV per atom in nine of ten, but about one magnetic run in fifty ended in another state."}, "notes": ["The moments are spins alone, and a site's is that within a sphere whose radius is about 0.4 of its atom's shortest bond.", "A label such as V1 counts that element's sites, in the structure's order.", "In our tests on oxides, the gap in r²SCAN with a U missed measured ones by 0.5 eV on average, and was about as often too wide as too narrow."], "caution": "Some of these results are doubtful; see the notes after them.", "structure": {"cell": {"a": 5.508, "b": 5.517, "c": 6.975, "alpha": 73.51, "beta": 73.53, "gamma": 75.98}, "sites": [["V", "1a", 0, 0, 0], ["V", "1b", 0, 0, 0.5], ["V", "2i", 0.3295, 0.3288, 0.1703], ["V", "2i", 0.3799, 0.2887, 0.6653], ["O", "2i", 0.1055, 0.104, 0.6996], ["O", "2i", 0.2353, 0.2347, 0.9632], ["O", "2i", 0.3624, 0.9707, 0.3324], ["O", "2i", 0.4313, 0.4378, 0.3716], ["F", "2i", 0.0364, 0.6346, 0.6695], ["F", "2i", 0.3039, 0.6966, 0.0002]], "relaxed_in": "r²SCAN+U (U = 1 eV on V)", "starting_structure": "a calculated one from the Materials Project"}, "values": {"magnetic_order": "ferromagnetic", "kind_of_order_is_decided_in_this_method": true, "net_moment_μB_per_formula_unit": 5.0, "magnetisation_T": 0.61, "site_moments_μB": {"V1": 1.49, "V2": 1.5, "V3": 1.51, "V4": 0.94, "O1": -0.06, "O2": -0.06, "O3": -0.08, "O4": -0.06}, "list_of_orders": [{"order": "parallel spins", "energy_meV_per_magnetic_atom": 0}, {"order": "spins opposed in none of the V2–V3 pairs at 2.95 Å, all of the V4–V4 pairs at 3.04 Å, none of the V3–V4 pairs at 3.41 Å, none of the V2–V4 pairs at 3.42 Å and none at 3.50 Å", "energy_meV_per_magnetic_atom": 10.7}, {"order": "spins opposed in all of the V2–V3 pairs at 2.95 Å, none of the V4–V4 pairs at 3.04 Å, none of the V3–V4 pairs at 3.41 Å, all of the V2–V4 pairs at 3.42 Å and all at 3.50 Å", "energy_meV_per_magnetic_atom": 12.1}]}, "ground_state": {"method": "r²SCAN+U", "program": "dft", "energy_above_hull_meV_per_atom": 26}, "notes_on_the_results": {"notes": ["By their coarse meshes of k-points, the list's energies can be several meV off.", "Another structure of this formula, one from the Materials Project in space group Pmn2_1, lies 25 meV per atom below the crystal.", "This is the lowest state found from 35 collinear starts. The list's distances and energies, per V, are from rougher runs with fewer k-points, on the structure relaxed from parallel spins. With the two compared states relaxed and with the full k-points, the best other state (spins opposed in all of the V2–V3 pairs at 2.95 Å, none of V4–V4 at 3.04 Å, none of V3–V4 at 3.41 Å, all of V2–V4 at 3.42 Å and all at 3.50 Å) lies 8.0 meV per V higher. The list leaves out further states, from +14.1 up.", "The electrons with a U may settle in several states, and this is the lowest that a search found in this cell."]}}